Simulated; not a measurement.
{"formula": "Pd3Se2", "space_group": "C2/c", "property": "Bader charges", "method": {"name": "r²SCAN, with Bader's analysis of the density", "program": "our DFT code", "known_error": "In our tests on over 100 crystals, our DFT code's and VASP's mean charges of an element differed by 0.01 e in the median, and by about 0.3 e at most, in perchlorates, where our DFT code's match a calculation with all the electrons."}, "notes": ["Sites are numbered by element in the order of the structure's list, and are given only where an element's atoms differ by 0.05 e or more.", "A Bader charge is not an oxidation state: in a salt it's usually smaller, and in an alloy it also counts how the atoms share the space.", "Our own script averages the atoms' charges, and gives any maximum of the density on a bond between two like atoms of a non-metal or metalloid to those atoms.", "Electrons between the atoms, as in an electride, count as an atom's unless the density has a maximum there.", "The remaining notes are on the crystal's structure and ground state.", "The crystal's structure is within 0.1 Å of space group Ibam."], "caution": "The crystal's structure or ground state is in some doubt; see the notes after the results.", "structure": {"cell": {"a": 11.823, "b": 6.296, "c": 5.239, "beta": 116.13}, "sites": [["Pd", "4e", 0, 0.0042, 0.25], ["Pd", "8f", 0.1155, 0.3752, 0.111], ["Se", "8f", 0.1485, 0.2394, 0.6514]], "relaxed_in": "r²SCAN", "starting_structure": "a calculated one from the Alexandria database"}, "values": {"mean_charges_e": {"Pd": 0.1, "Se": -0.16}, "charges_of_unlike_sites_e": {"Pd1": 0.05, "Pd2": 0.13}, "mean_basin_volumes_Å3": {"Pd": 16.5, "Se": 19.0}}, "ground_state": {"method": "r²SCAN", "program": "our DFT code", "energy_above_hull_meV_per_atom": 83, "magnetic_order": "none"}, "notes_on_the_results": {"notes": ["The remaining notes are on the crystal's structure and ground state.", "Another structure of this formula, one built by analogy with a form of Ni₃Se₂, in space group R32, lies 67 meV per atom below the crystal."]}, "run_times": {"this_property": ["Our DFT code, r²SCAN single point with Bader charges (10 atoms, 576 k-points): 16 s on 16 vCPUs (AMD EPYC)."]}}